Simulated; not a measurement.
{"formula": "CsSnS3", "space_group": "P-1", "property": "orbital make-up of the electronic states", "method": {"name": "r²SCAN+rVV10, with Löwdin's projections of the states", "program": "our DFT code", "known_error": "In our tests on 61 crystals, our DFT code and VASP agreed within 0.05 eV on a centre and 1 point on a share nine times in ten, but another choice of orbitals often changes a share by 10 to 60% of itself, and typically moves a centre by 0.1 eV, or by 0.3 for an early metal's d and 0.7 for a metal's p."}, "notes": ["Our DFT code projects the states on free atoms' orbitals, made orthogonal by Löwdin's method, and our own script averages over energy, so counts and shares are approximate.", "A shell's centre is the mean energy of the middle 80% of its filled states, over all its element's atoms, and its marks are the means around their 10% and 90% points. Its count includes its share of the bonds, so a formally empty shell has one too.", "Energies are from the valence-band top, and states are counted down to −17 eV. A shell may have gaps between its marks, so its centre is a mean and needn't be a level. Weight in a distant band can pull a mark far out, and the centre too.", "The shares of the highest filled and the lowest empty state are means over any states that are degenerate with them. Those within 0.3 eV can differ, since a flatter band nearby can outweigh that state.", "The rest of the states lies in shells that aren't named, such as most elements' outer s, or in no orbital, as between the atoms. Most metals' empty p shells aren't projected on, so their neighbours' counts and shares take in part of that weight.", "The empty d shell of Cs isn't projected on, so the other atoms' shares take in part of that weight.", "These states are calculated without spin–orbit coupling, which would split Cs 5p and Sn 5p.", "The remaining notes are on the crystal's structure and ground state.", "The gap in r²SCAN+rVV10 is typically 20 to 30% too narrow, by our tests."], "structure": {"cell": {"a": 6.794, "b": 7.002, "c": 7.706, "alpha": 94.4, "beta": 115.46, "gamma": 109.41}, "sites": [["Cs", "2i", 0.2342, 0.1845, 0.3703], ["Sn", "2i", 0.2242, 0.5166, 0.9259], ["S", "2i", 0.1695, 0.6109, 0.6066], ["S", "2i", 0.2217, 0.6971, 0.2066], ["S", "2i", 0.3386, 0.2235, 0.9463]], "relaxed_in": "r²SCAN+rVV10", "starting_structure": "a calculated one from the Materials Project"}, "values": {"filled_shells": {"Cs 5p": {"electrons_per_atom": 6.0, "centre_eV": -7.54, "lower_mark_eV": -7.7, "upper_mark_eV": -7.2}, "Sn 5s": {"electrons_per_atom": 1.2, "centre_eV": -7.83, "lower_mark_eV": -13.2, "upper_mark_eV": -5.0}, "Sn 5p": {"electrons_per_atom": 2.0, "centre_eV": null, "lower_mark_eV": null, "upper_mark_eV": -1.8}, "S 3p": {"electrons_per_atom": 4.7, "centre_eV": -1.98, "lower_mark_eV": -5.3, "upper_mark_eV": -0.4}}, "shares_within_0.3_eV_of_the_valence_band_top_percent": {"S 3p": 96, "Sn 5p": 1, "the rest": 3}, "shares_within_0.3_eV_of_the_conduction_band_bottom_percent": {"S 3p": 51, "Sn 5s": 36, "Sn 5p": 3, "the rest": 10}, "shares_of_the_highest_filled_state_percent": {"S 3p": 97, "Sn 5p": 1, "the rest": 2}, "shares_of_the_lowest_empty_state_percent": {"S 3p": 54, "Sn 5s": 38, "Sn 5p": 1, "the rest": 8}}, "ground_state": {"method": "r²SCAN+rVV10", "program": "our DFT code", "energy_above_hull_meV_per_atom": 0, "magnetic_order": "none"}, "notes_on_the_results": {"notes": ["Part of Sn 5p lies far down, among the s bands, which pull its lower mark down to −12.4 eV, and can pull its centre too, which comes out at −5.52 eV, so neither is given as a value.", "The highest energy at which Cs 5p holds most of the states is −7.32 eV, and the next band begins 0.05 eV above that."]}, "run_times": {"this_property": ["Our DFT code, r²SCAN+rVV10 single point with density of states (10 atoms, 80 k-points, 810-point k-mesh for the density of states): 71 s on 16 vCPUs (AMD EPYC)."]}}